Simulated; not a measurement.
{"formula": "GdAgZnP2", "space_group": "P3m1", "property": "relaxed structure and formation energy", "method": {"name": "r²SCAN", "program": "dft", "known_error": "On compounds other than oxides and halides in our tests, it missed measured formation enthalpies by 0.06 eV per atom and volumes by 1.6% on average. Its competing phases and elements may have used any of our builds. Put on one zero, their energies agreed within 0.13 meV per atom in nine of ten, but about one magnetic run in fifty ended in another state."}, "notes": ["A learned potential took the relaxation's first steps, and DFT finished it. No distortion of lower symmetry was looked for, except any that an order of spins or orbitals brings, so the crystal may be unstable against one.", "The hull is built from a list of measured and predicted phases of these elements, in the same method. Most of those were relaxed by a learned potential and then loosely by DFT, which in a few left the potential's cell as it was.", "In our tests the cohesive energies of 22 transition metals missed by 0.4 eV per atom on average, and a compound carries its elements' errors in proportion.", "A label such as P1 counts that element's sites, in the structure's order.", "Our list of phases has no other structure of this formula, so none was compared.", "Its gap is called direct or indirect in the zone of the magnetic cell, which is 4 times as large as the crystal's primitive cell and folds its bands.", "r²SCAN can choose the wrong magnetic order, or give one to a crystal that really has none."], "values": {"formation_energy_eV_per_atom": -0.79, "energy_above_hull_meV_per_atom": 55, "cohesive_energy_eV_per_atom": 3.82, "band_gap_eV": 0.66, "gap_is_direct": false, "least_direct_gap_eV": 0.87, "density_g_per_cm3": 6.66, "volume_Å3_per_atom": 19.56, "magnetic_order": "antiferromagnetic", "kind_of_order_is_decided_in_this_method": true, "net_moment_μB_per_formula_unit": 0.0, "dimensions_of_bonding": 3, "is_polar": true, "nearest_neighbours_Å": {"Ag–P": 2.52, "Zn–P": 2.52, "Gd–P": 2.82}, "neighbours": {"Gd": "6 P (3 at 2.82 and 3 at 2.94 Å) and 3 Ag at 3.36 Å [GdP₆ octahedron]", "Ag": "4 P (3 at 2.52 and 1 at 2.58 Å), 3 Zn at 2.93 Å and 3 Gd at 3.36 Å [AgP₄ tetrahedron]", "Zn": "4 P (3 at 2.52 and 1 at 2.57 Å) and 3 Ag at 2.93 Å [ZnP₄ tetrahedron]", "P1": "3 Zn at 2.52 Å, 1 Ag at 2.58 Å and 3 Gd at 2.94 Å", "P2": "3 Ag at 2.52 Å, 1 Zn at 2.57 Å and 3 Gd at 2.82 Å"}, "shortest_distances_of_other_pairs_Å": {"Gd–Zn": 3.52}, "lowest_mixture_of_other_formulas": [{"formula": "GdZn3P3", "space_group": "P6_3/mmc", "share_of_atoms": 0.35, "formation_energy_eV_per_atom": -0.736, "structure_is_by_analogy": true}, {"formula": "GdP", "space_group": "Fm-3m", "share_of_atoms": 0.3, "formation_energy_eV_per_atom": -1.79, "structure_is_from": "the Materials Project"}, {"formula": "Ag", "share_of_atoms": 0.2}, {"formula": "ZnP2", "space_group": "P4_32_12", "share_of_atoms": 0.15, "formation_energy_eV_per_atom": -0.331, "structure_is_from": "the Materials Project"}], "energy_above_that_mixture_meV_per_atom": 55}, "structure": {"cell": {"a": 4.102, "c": 6.712}, "sites": [["Gd", "1a", 0, 0, 0], ["Ag", "1b", "1/3", "2/3", 0.355], ["Zn", "1c", "2/3", "1/3", 0.6111], ["P", "1b", "1/3", "2/3", 0.7401], ["P", "1c", "2/3", "1/3", 0.2277]], "relaxed_in": "r²SCAN", "before_relaxation": {"source": "a calculated one, made by putting other elements into a structure from the Materials Project or the Crystallography Open Database and relaxing it with the learned potential PET-OMat", "space_group": "P3m1", "cell": {"a": 4.129, "c": 6.685}, "sites": [["Gd", "1a", 0, 0, 0], ["Ag", "1b", "1/3", "2/3", 0.3537], ["Zn", "1c", "2/3", "1/3", 0.6138], ["P", "1b", "1/3", "2/3", 0.7422], ["P", "1c", "2/3", "1/3", 0.2265]]}}, "notes_on_the_results": {"notes": ["Through its 6 P, Gd shares edges with 6 Gd, 3 Ag and 3 Zn, and corners with 6 Ag and 6 Zn. Through its 4 P, Ag shares edges with 3 Gd and 3 Zn, and corners with 6 Gd and 6 Ag (Ag–P–Ag 109°). Through its 4 P, Zn shares edges with 3 Gd and 3 Ag, and corners with 6 Gd and 6 Zn (Zn–P–Zn 109°).", "The formation energy is relative to ferromagnetic hcp Gd, fcc Ag, hcp Zn and black P (measured enthalpies usually start from red P or else from white P, which lies higher).", "At its size, the gap in r²SCAN is typically 20 to 40% too narrow, by our tests, and can be under half the real one."]}, "run_times": {"relaxation_and_ground_state": ["r²SCAN single point, 8 runs (spin-polarised): from 14 s (5 atoms, 144 k-points) to 56 s (10 atoms, 144 k-points, light settings) on 4 vCPUs (Intel Xeon), summing to 3.5 min.", "r²SCAN single point, 4 runs (spin-polarised): from 21 s (20 atoms, 72 k-points, light settings) to 36 s (20 atoms, 144 k-points) on 16 vCPUs (Intel Xeon), summing to 1.8 min.", "r²SCAN relaxation (5 atoms, 240 k-points, spin-polarised, 5 steps): 31 s on 4 vCPUs (Intel Xeon).", "r²SCAN single point with band energies, 3 runs (20 atoms, 144 k-points, spin-polarised): from 51 s (bands at 15 k-points) to 1.8 min (bands at 45 k-points) on 16 vCPUs (Intel Xeon), summing to 4.4 min.", "Together these used 1.9 vCPU-hours."]}}